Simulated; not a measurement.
{"formula": "Rb2LiGaSb2", "space_group": "Ibam", "property": "spin–orbit splittings at the band edges", "method": {"name": "r²SCAN with spin–orbit coupling", "program": "dft", "known_error": "In our tests on 11 semiconductors with no atom heavier than tellurium, r²SCAN's split-off energies were typically 5% under the measured ones (in Carrier and Wei, arXiv:cond-mat/0403409), while its gaps are usually too narrow, and its spin splittings have had only one test against measurement (Sakano et al., arXiv:1205.3005)."}, "notes": ["The bands, and so the gap, were made self-consistent with spin–orbit coupling, with no atom moved.", "The crystal has an inversion, which with time reversal keeps every level twofold, so no band's spins are split.", "Coordinates of k are in the reciprocal axes of the conventional cell.", "The remaining notes are on the crystal's structure and ground state.", "Without spin–orbit coupling, a narrow gap in r²SCAN+rVV10 of a compound of Sb, Te, Hg or Tl can be too wide as well as too narrow.", "With spin–orbit coupling a gap in r²SCAN+rVV10 is usually too narrow, so it needn't be nearer the real one than the gap without."], "structure": {"cell": {"a": 6.837, "b": 16.216, "c": 6.882}, "sites": [["Rb", "8j", 0.2354, 0.1696, 0], ["Li", "4a", 0, 0, 0.25], ["Ga", "4b", 0.5, 0, 0.25], ["Sb", "8j", 0.2253, 0.409, 0]], "relaxed_in": "r²SCAN+rVV10", "starting_structure": "a calculated one from the Alexandria database"}, "values": {"r²SCAN_gap_without_the_coupling_eV": 0.81, "r²SCAN_gap_with_the_coupling_eV": 0.67, "valence_top_at": "zone-boundary point k = (0, 1, 0)", "conduction_bottom_at": "Γ", "valence_spin_splitting_meV": 0, "valence_spin_splitting_coefficient_α_eV_Å": 0, "conduction_spin_splitting_meV": 0, "conduction_spin_splitting_coefficient_α_eV_Å": 0}, "ground_state": {"method": "r²SCAN+rVV10", "program": "dft", "energy_above_hull_meV_per_atom": 0, "magnetic_order": "none"}, "notes_on_the_results": {"notes": ["Without the coupling, neither edge is a threefold level that lies clear of the other bands, so no split-off energy is given."]}, "run_times": {"this_property": ["r²SCAN single point, 2 runs (12 atoms): 12 s (32 k-points) and 20 s (120 k-points) on 4 vCPUs (Intel Xeon).", "r²SCAN single point with band energies (12 atoms, 64 k-points, bands at 59 k-points): 13 s on 16 vCPUs (Intel Xeon).", "r²SCAN single point with band energies, 2 runs (12 atoms, 64 k-points): 21 s (bands at 15 k-points) and 25 s (bands at 23 k-points) on 4 vCPUs (Intel Xeon).", "r²SCAN+SOC single point with band energies (12 atoms, 36 k-points, with a search for the band edges over many further k-points): 27 s on 16 vCPUs (Intel Xeon).", "Together these used 16 vCPU-minutes."]}}